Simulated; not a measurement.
{"step": "O–H → bare O + H on a nearby anion", "site": "a dangling bond on O, backed by one Si", "place": "5.7 Å into the amorphous SiO₂ from interface 1, Si(110) under SiO₂", "stack": "SiO₂ on Si(110)", "series": ["the step X–H → bare X + H on a nearby anion (X is the site's own atom), at the dangling bonds in a stack of SiO₂ on Si(110)", "X–H → bare X + H on a nearby anion (X is the site's own atom), at the dangling bond that H129 leaves in a stack of SiO₂ on Si(110), and in stacks of the same bonding, by the channel's share of Ge"], "model": "The clean cell has 231 atoms and is 10.9 × 11.5 Å in the plane. It repeats 19 Å of Si and 12 Å of amorphous SiO₂, with no vacuum. In the plane the Si has r²SCAN's lattice constant (a = 5.444 Å). The film is one small, fully bonded network of about 2.3 g/cm³, which stands in for the glass. The channel's atoms with one, two and three bonds to O number 10, 1 and 0 at interface 1, and 10, 0 and 0 at interface 2. The cell is one of 48 networks that were annealed by switching bonds under a model of springs, with six H atoms on chosen sorts of site. The learned potential PET-MAD relaxed the lowest, and r²SCAN chose among eight for a low energy, a clean gap, a small field in the channel and a usual density. The cell was aged until 47 anneals and pushes with PET-MAD proposed nothing that r²SCAN put 0.01 eV lower. r²SCAN then relaxed its atoms and its period. A real interface has many local structures, and this is only one.", "method": "Plane-wave PAW DFT in our DFT code, with waves that fade out about a cutoff of 510 eV and end at 561, the one k-point (¼, ¼, ¼) and 0.01 eV of Gaussian smearing. A model of springs sketched routes for this step, with its possible partners and the sides from which they meet. A learned potential followed those, and proposed 2 routes. The meta-GGA r²SCAN took a single point at each one's top, and relaxed the ends of each, with all atoms free in a fixed lattice. It ran a climbing-image nudged elastic band of five inner images on 1 of them. The screened hybrid HSE06 then relaxed that route's ends and band again. The values in the double range-separated hybrid HISS are single points on HSE06's structures. The values in the GGA RPBE are single points on r²SCAN's structures. The periodic images of each stage's fitted dipole are removed by this study's own model of layered dielectrics. Every functional's start, top and end were solved with a search for lower electronic states. This is one step at one site of one model, and another mechanism can be lower. The energies have no vibrations, tunnelling or temperature.", "known_errors": "Against 10 measured activation energies of H₂'s reaction with dangling bonds and of the H's loss, with zero-point terms, HSE06 was 0.35 eV off on average (16% of their size). That missed our marks, but beat predicting no change between like cases. The others' mean misses were: HISS 0.36 eV (17%), r²SCAN 0.39 eV (18%). At the Si and Ge of a channel, its barriers counted from H₂ in the gas were on average 0.33 eV too low (21%), and its energies to free an H atom 0.48 eV too high (18%). Some of the measured barriers count from H₂ dissolved in the oxide, which could move that first error by 0.1 eV (6%) either way. Those are all in Si, SiGe, SiC or SiO₂, and no other material's, passivant's or step's energy was checked. In 162 cases drawn at random, a wider search from another seed found a top over 0.1 eV lower in r²SCAN for 11, by up to 1.05 eV (65% of its barrier). In 124 cases, VASP's r²SCAN barrier on the same structures differed by 0.01 eV on average (0.9%).", "conventions": "The reaction energy is the end's less the start's. Each is this route's own local minimum, with the reactants or the products side by side, and their lowest form can lie well under it. Atoms keep their numbers in the clean stack, but for added ones and the site's own H, which follow those, and z runs across the layers. Each near atom is given in one periodic image, so a bond may cross the cell's edge. An IAO charge is an atom's charge in our DFT code's intrinsic atomic orbitals.", "bonds_in_HSE06": {"broken": ["O128–H232"], "formed": ["O160–H232"]}, "barrier_eV": {"HSE06": 2.57, "HISS": 2.73, "r²SCAN": 2.54, "RPBE": 2.38}, "reverse_barrier_eV": {"HSE06": 0.11, "HISS": 0.14, "r²SCAN": 0.12, "RPBE": 0.16}, "reaction_energy_eV": {"HSE06": 2.46, "HISS": 2.59, "r²SCAN": 2.41, "RPBE": 2.22}, "agreement_of_the_functionals": {"spread_of_the_barrier": "0.35 eV, or 14% of HSE06's barrier", "all_give_the_reaction_energy_one_sign": true}, "paths": {"HSE06": {"distance_along_it_angstrom": [0.0, 0.51, 1.02, 1.61, 2.09, 2.64, 3.28], "uncorrected_energy_eV": [0.0, 0.01, 0.06, 0.33, 1.09, 2.57, 2.46], "lengths_angstrom": {"O128–H232": [0.96, 0.96, 0.96, 0.96, 1.0, 1.59, 2.33], "O160–H232": [2.95, 2.78, 2.61, 2.16, 1.63, 1.07, 0.97]}}, "r²SCAN": {"distance_along_it_angstrom": [0.0, 0.51, 0.96, 1.52, 2.16, 2.68, 3.35], "uncorrected_energy_eV": [0.0, 0.02, 0.05, 0.26, 1.23, 2.54, 2.42], "lengths_angstrom": {"O128–H232": [0.96, 0.96, 0.96, 0.97, 1.03, 1.6, 2.37], "O160–H232": [2.97, 2.78, 2.65, 2.27, 1.58, 1.07, 0.98]}}}, "hydrogen's_vibrations_in_r²SCAN": {"moving_atoms_with_all_others_held": ["H232"], "harmonic_modes_per_cm": {"start": [282, 752, 3744], "top": ["313i", 851, 2302], "end": [392, 1078, 3485]}, "zero_point_energy_to_add_eV": {"barrier": {"H": -0.101, "D": -0.071}, "reverse_barrier": {"H": -0.112, "D": -0.079}, "reaction_energy": {"H": 0.011, "D": 0.008}}}, "rates": {"about": "Estimates as (kT/h) exp(−barrier/kT), with any zero-point term above, and with no entropy or tunnelling. They are for atoms that already lie as at that end, so the supply of a reactant isn't in them. A barrier under 0.15 eV has none, nor has a path with no top between its ends, or an end that is held or that lies over a dip. The isotope ratio is from the harmonic partition functions of the modes above. An error of 0.1 eV is a factor of 18 at 125 °C, and of 6 at 400 °C.", "forward at 125 °C": {"log10_per_second": {"HSE06": -18.3, "HISS": -20.4, "r²SCAN": -18.0, "RPBE": -15.9}, "spread_in_decades": 4.5, "rate_over_that_with_D_for_every_moving_H": 3.0}, "forward at 400 °C": {"log10_per_second": {"HSE06": -5.3, "HISS": -6.5, "r²SCAN": -5.1, "RPBE": -3.9}, "spread_in_decades": 2.6, "rate_over_that_with_D_for_every_moving_H": 2.2}}, "electrons_in_HSE06": {"gap of Si, eV": 1.13, "start": {"iao_charges": {"H232": 0.42, "O128": -0.86, "O160": -0.93}}, "top": {"iao_charges": {"H232": 0.43, "O128": -1.0, "O160": -0.81}, "localised orbitals over the valence edge of Si": [{"eV": -2.45, "spin": "both", "filling": 1.0, "largest_shares": {"O128": 0.64}}, {"eV": -2.17, "spin": "both", "filling": 1.0, "largest_shares": {"O128": 0.76}}]}, "end": {"iao_charges": {"H232": 0.46, "O128": -1.02, "O160": -0.77}, "localised orbitals over the valence edge of Si": [{"eV": -1.87, "spin": "both", "filling": 1.0, "largest_shares": {"O128": 0.65}}, {"eV": -1.67, "spin": "both", "filling": 1.0, "largest_shares": {"O128": 0.74}}]}}, "ends_in_HSE06": {"start": [{"atom": "H232", "bonds_angstrom": {"O128": 0.956}}, {"atom": "O128", "bonds_angstrom": {"H232": 0.956, "Si140": 1.614}, "bond_angles_degrees": [122.5]}, {"atom": "O160", "bonds_angstrom": {"Si150": 1.6, "Si140": 1.618}, "bond_angles_degrees": [153.3]}], "end": [{"atom": "H232", "bonds_angstrom": {"O160": 0.974}}, {"atom": "O128", "bonds_angstrom": {"Si140": 1.523}}, {"atom": "O160", "bonds_angstrom": {"H232": 0.974, "Si150": 1.693, "Si140": 1.883}, "bond_angles_degrees": [96.8, 114.5, 145.1]}]}, "near_atoms_in_HSE06_angstrom": {"start": {"H232": [-1.7, 0.2, 1.01], "O160": [1.13, 0.31, 0.15], "O128": [-1.29, 1.07, 1.01], "Si140": [0.3, 1.28, 1.15], "Si150": [2.36, -0.65, -0.21], "O178": [-0.09, -2.03, 2.04], "O165": [2.01, -2.12, 0.39], "O167": [0.58, 2.79, 0.63], "O215": [0.79, 1.04, 2.68], "O228": [-1.03, 0.28, -2.89], "O222": [-0.16, 2.47, -1.88], "O171": [2.54, -0.76, -1.82], "Si131": [1.51, -2.29, 1.92], "Si156": [-0.03, 3.53, -0.68], "O210": [3.74, -0.08, 0.43], "Si154": [-0.33, 1.68, -3.27], "O203": [2.27, -1.15, 2.76], "Si134": [-1.28, -1.96, 3.12], "Si147": [1.99, 0.28, 3.46], "O225": [-2.69, -1.84, 2.33], "O187": [-1.07, -0.69, 4.09], "O191": [-1.41, 4.24, -0.19], "O163": [-4.56, -0.13, -0.17]}, "top, those over 0.1 Å from the start": {"H232": [0.0, 0.0, 0.0], "O160": [1.03, 0.26, 0.08], "O128": [-1.14, 0.7, 0.85], "Si140": [0.19, 1.37, 1.25], "O215": [0.85, 1.13, 2.71], "O210": [3.64, 0.01, 0.43]}, "end, those over 0.1 Å from the start": {"H232": [0.16, -0.06, -0.41], "O160": [0.96, 0.26, 0.05], "O128": [-1.35, 0.96, 1.04], "Si140": [0.09, 1.38, 1.28], "O210": [3.6, 0.07, 0.44], "O163": [-4.67, -0.11, -0.17]}}, "run_times": ["r²SCAN relaxation in our DFT code (231 atoms): 48 s on 16 vCPUs (AMD EPYC).", "r²SCAN single point with a search for lower states in our DFT code, 4 runs (231 atoms): 90 to 153 s each on 16 vCPUs (AMD EPYC, Intel Xeon).", "sketches of the reaction's routes from a model of springs: 5 s on 2 vCPUs (AMD EPYC).", "searches for saddles and their ends with a learned potential, and not DFT (231 atoms): 24 s on one shared H100.", "r²SCAN single point in our DFT code, 2 runs (231 atoms): 31 to 101 s each on 16 vCPUs (AMD EPYC, Intel Xeon).", "r²SCAN relaxation of a reaction's end in our DFT code, 4 runs (231 atoms): 59 to 264 s each on 16 vCPUs (AMD EPYC, Intel Xeon).", "r²SCAN elastic band in our DFT code (231 atoms): 625 s on 16 vCPUs (AMD EPYC).", "HSE06 relaxation in our DFT code (231 atoms): 241 s on 16 vCPUs (AMD EPYC).", "HSE06 single point with a search for lower states in our DFT code (231 atoms): 36 s on one H100.", "HSE06 relaxation of a reaction's end in our DFT code, 2 runs (231 atoms): 210 to 267 s each on 16 vCPUs (AMD EPYC, Intel Xeon).", "HSE06 elastic band in our DFT code (231 atoms): 2,054 s on 32 vCPUs (AMD EPYC 9755).", "HSE06 single point with a search for lower states in our DFT code, 3 runs (231 atoms): 479 to 809 s each on 32 vCPUs (AMD EPYC).", "HISS single point with a search for lower states in our DFT code, 3 runs (231 atoms): 591 to 1,214 s each on 32 vCPUs (AMD EPYC, Intel Xeon).", "HISS single point with a search for lower states in our DFT code (231 atoms): 59 s on one H100.", "RPBE single point with a search for lower states in our DFT code, 4 runs (231 atoms): 56 to 127 s each on 16 vCPUs (AMD EPYC, AMD EPYC 9755).", "r²SCAN displacements of hydrogen in our DFT code, 3 runs (231 atoms): 173 to 204 s each on 16 vCPUs (Intel Xeon, Intel Xeon 6975P-C)."]}